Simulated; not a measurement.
{"material": "amorphous B₀.₆Y₀.₄O₁.₂₉N₀.₁₄ on Si₃Ge", "family": "amorphous insulators on silicon, germanium and other cubic channels", "design": {"channel": "Si3Ge", "host": "B", "guest": "Y", "share": 0.4, "nitrogen": 0.1}, "what": "one cell of amorphous B₀.₆Y₀.₄O₁.₂₉N₀.₁₄", "formula": "Y19B28N7O60", "method": "Quenched from the melt with the learned potential PET-MAD, which also gave the vibrations, and relaxed with its cell in r²SCAN (our DFT code). The gap with vibrations is from one snapshot, so its difference from the gap at rest is noisy. A gap is at Γ. It passes over one filled level for every 20 anions, and up to as many empty ones that are spread over fewer than ten atoms. The optical permittivity is from r²SCAN in VASP.", "check_against_measurements": {"summary": "This method failed its check, against internal photoemission from one group on 12 channels and photoemission from seven groups on silicon. Between channels, a change in the insulator's conduction edge over the channel's valence edge was 0.68 eV off (root mean square), where 0.5 was allowed and predicting no change gives 0.70. A change of insulator was 0.69 eV off for electrons, against 0.64, and 0.87 for holes, against 0.92. Without silica, both were about twice as far off as predicting no change. Against internal photoemission, the conduction edges of insulators other than silica lay 0.5 eV too low on silicon, on average, and 0.5 eV too high on germanium. Barriers for holes were 0.7 eV too high on average, and Al₂O₃'s and HfO₂'s on silicon 0.9 to 2.3 eV too high. Nine of the alloy channels weren't compared, SiGe among them. The channel's gap, which the barrier for electrons subtracts, is unchecked, as are the density, the permittivity and the bonds.", "properties": {}}, "caveats": ["By our own rule, a cell is partly crystallised if its cations' strongest Bragg peak is over half a perfect crystal's. Glassy ones have 0.15 to 0.4 of it, and some lie between.", "The hybrid's gaps of these glasses can miss those of real films by about 2 eV either way. Silica's is 9.9 eV against a measured 8.9 (Afanas'ev and Stesmans, 2000)."], "quench_ps": 14.7, "partly_crystallised": false, "density_g_cm3": 3.448, "optical_permittivity_zz": 3.017, "gap_ev": {"r2scan": 4.64, "hse06": 5.724, "dielectric_dependent_pbe0": 7.231, "dielectric_dependent_pbe0_with_vibrations": 6.885}, "cations": {"B": {"anions_around": 2.929, "median_bond_angstrom": 1.376}, "Y": {"anions_around": 6.789, "median_bond_angstrom": 2.328}}, "largest_force_left_ev_angstrom": 0.038, "structure_from_learned_potential": {"lattice_angstrom": [[11.372, 0.0, 0.0], [0.0, 11.372, 0.0], [0.0, 0.0, 11.372]], "sites_fractional": [["O", 0.072, 0.2123, 0.8844], ["O", 0.5137, 0.9994, 0.0762], ["Y", 0.9366, 0.1029, 0.9797], ["B", 0.7466, 0.1966, 0.8421], ["B", 0.1359, 0.9264, 0.6165], ["O", 0.7916, 0.6819, 0.5102], ["O", 0.7398, 0.0162, 0.4919], ["B", 0.1995, 0.7989, 0.145], ["B", 0.51, 0.6484, 0.278], ["O", 0.5067, 0.0571, 0.6585], ["B", 0.1391, 0.2931, 0.9404], ["N", 0.1772, 0.803, 0.0176], ["O", 0.8656, 0.9152, 0.978], ["B", 0.2834, 0.1896, 0.4971], ["B", 0.8795, 0.5152, 0.8696], ["B", 0.4738, 0.0433, 0.7741], ["Y", 0.9994, 0.1633, 0.3431], ["N", 0.9568, 0.8151, 0.4846], ["B", 0.4516, 0.4981, 0.7054], ["O", 0.0871, 0.5294, 0.6521], ["O", 0.5202, 0.4564, 0.6145], ["O", 0.8135, 0.4503, 0.9466], ["Y", 0.0161, 0.1553, 0.6972], ["B", 0.2246, 0.7037, 0.9418], ["O", 0.8651, 0.4969, 0.2855], ["O", 0.2987, 0.2741, 0.5806], ["O", 0.4036, 0.8896, 0.4266], ["B", 0.2862, 0.2696, 0.2704], ["O", 0.1672, 0.7026, 0.2105], ["Y", 0.8396, 0.5876, 0.0923], ["O", 0.0313, 0.9527, 0.326], ["O", 0.2831, 0.9851, 0.9822], ["Y", 0.5326, 0.7802, 0.7348], ["O", 0.4181, 0.6132, 0.7148], ["O", 0.5395, 0.7788, 0.5347], ["Y", 0.1627, 0.3991, 0.5104], ["B", 0.8066, 0.8952, 0.7016], ["N", 0.5742, 0.7569, 0.942], ["O", 0.9624, 0.7204, 0.1779], ["O", 0.4839, 0.9404, 0.8359], ["O", 0.0429, 0.5533, 0.1017], ["O", 0.5677, 0.5324, 0.9747], ["O", 0.0122, 0.3656, 0.3662], ["B", 0.0412, 0.8909, 0.4278], ["Y", 0.2287, 0.6676, 0.6514], ["O", 0.0798, 0.3844, 0.9982], ["O", 0.2579, 0.29, 0.9471], ["O", 0.2479, 0.5675, 0.4847], ["N", 0.8673, 0.7798, 0.6845], ["Y", 0.6577, 0.3455, 0.9994], ["Y", 0.2689, 0.9977, 0.3487], ["B", 0.9792, 0.4718, 0.3226], ["Y", 0.8801, 0.9028, 0.1849], ["O", 0.3536, 0.8157, 0.6194], ["Y", 0.5541, 0.0315, 0.4656], ["O", 0.1471, 0.9142, 0.4884], ["O", 0.9195, 0.1273, 0.5128], ["O", 0.4405, 0.1449, 0.8317], ["O", 0.6616, 0.2699, 0.8004], ["B", 0.5758, 0.6439, 0.961], ["B", 0.8452, 0.7708, 0.4367], ["O", 0.1635, 0.6764, 0.8445], ["B", 0.9743, 0.8021, 0.6104], ["O", 0.9009, 0.6292, 0.9051], ["O", 0.8712, 0.9898, 0.6551], ["O", 0.7306, 0.1552, 0.9605], ["O", 0.3718, 0.1221, 0.4548], ["O", 0.4414, 0.6912, 0.1921], ["N", 0.0805, 0.8256, 0.6716], ["O", 0.4783, 0.3142, 0.0436], ["Y", 0.6737, 0.9416, 0.956], ["O", 0.8524, 0.1658, 0.7981], ["B", 0.053, 0.6421, 0.1988], ["B", 0.0112, 0.4467, 0.6926], ["B", 0.589, 0.0157, 0.1767], ["Y", 0.9978, 0.7924, 0.8635], ["O", 0.173, 0.1778, 0.4378], ["O", 0.2871, 0.3649, 0.3277], ["B", 0.4262, 0.8246, 0.5243], ["Y", 0.3801, 0.1518, 0.0139], ["O", 0.4657, 0.571, 0.3594], ["B", 0.7538, 0.4375, 0.283], ["O", 0.6263, 0.6745, 0.3076], ["B", 0.1237, 0.4681, 0.0739], ["O", 0.3307, 0.6583, 0.9704], ["O", 0.5408, 0.0517, 0.2773], ["O", 0.4138, 0.4154, 0.7854], ["B", 0.7154, 0.7445, 0.2592], ["Y", 0.6056, 0.5901, 0.499], ["O", 0.685, 0.6525, 0.6821], ["B", 0.1806, 0.9295, 0.9687], ["O", 0.2703, 0.8795, 0.1954], ["N", 0.6958, 0.4113, 0.392], ["Y", 0.4105, 0.8315, 0.0459], ["O", 0.5964, 0.2378, 0.4978], ["O", 0.2347, 0.4729, 0.117], ["O", 0.7153, 0.4274, 0.1717], ["O", 0.9198, 0.4646, 0.7681], ["Y", 0.3708, 0.4543, 0.9715], ["O", 0.2823, 0.1753, 0.2102], ["O", 0.0807, 0.9689, 0.9191], ["O", 0.731, 0.7425, 0.1406], ["B", 0.645, 0.3205, 0.4417], ["B", 0.8365, 0.0459, 0.5474], ["B", 0.7806, 0.6992, 0.6332], ["O", 0.7035, 0.9885, 0.153], ["O", 0.7056, 0.903, 0.7591], ["O", 0.0593, 0.5615, 0.3076], ["Y", 0.4938, 0.2632, 0.6814], ["O", 0.1565, 0.0307, 0.6621], ["N", 0.7936, 0.8058, 0.3334], ["O", 0.9477, 0.1052, 0.1687], ["O", 0.0294, 0.3364, 0.6443], ["Y", 0.2844, 0.5677, 0.2976]]}, "structure_after_r2scan": {"lattice_angstrom": [[11.506, 0.054, -0.121], [0.054, 11.129, -0.231], [-0.121, -0.231, 11.477]], "sites_fractional": [["O", 0.0766, 0.2035, 0.8878], ["O", 0.5138, 0.0046, 0.074], ["Y", 0.938, 0.1055, 0.9858], ["B", 0.7492, 0.1948, 0.8405], ["B", 0.1361, 0.9262, 0.618], ["O", 0.7898, 0.6817, 0.5071], ["O", 0.7367, 0.0182, 0.4971], ["B", 0.1959, 0.7987, 0.1451], ["B", 0.5094, 0.6455, 0.2781], ["O", 0.5114, 0.056, 0.6529], ["B", 0.1414, 0.285, 0.9487], ["N", 0.1706, 0.7982, 0.0205], ["O", 0.8661, 0.916, 0.9811], ["B", 0.2877, 0.1917, 0.4925], ["B", 0.8812, 0.5115, 0.8687], ["B", 0.4759, 0.053, 0.7661], ["Y", 0.9949, 0.1654, 0.35], ["N", 0.9536, 0.8154, 0.486], ["B", 0.4566, 0.5063, 0.7067], ["O", 0.0808, 0.5368, 0.6455], ["O", 0.5235, 0.4636, 0.6148], ["O", 0.8142, 0.4452, 0.9393], ["Y", 0.0165, 0.1561, 0.7029], ["B", 0.221, 0.7002, 0.9424], ["O", 0.8645, 0.5007, 0.2881], ["O", 0.3062, 0.2823, 0.5732], ["O", 0.3898, 0.8741, 0.4236], ["B", 0.2826, 0.2732, 0.2574], ["O", 0.1643, 0.7068, 0.2148], ["Y", 0.842, 0.582, 0.0924], ["O", 0.0275, 0.9512, 0.3316], ["O", 0.2862, 0.9729, 0.9754], ["Y", 0.5344, 0.7891, 0.7341], ["O", 0.4201, 0.6229, 0.7179], ["O", 0.5348, 0.7837, 0.5355], ["Y", 0.1626, 0.4014, 0.5081], ["B", 0.8087, 0.8995, 0.7035], ["N", 0.571, 0.7622, 0.94], ["O", 0.9608, 0.721, 0.1798], ["O", 0.4945, 0.9579, 0.8359], ["O", 0.0442, 0.5469, 0.109], ["O", 0.5706, 0.535, 0.9787], ["O", 0.0091, 0.3713, 0.3727], ["B", 0.0373, 0.8883, 0.4308], ["Y", 0.2288, 0.6719, 0.6559], ["O", 0.0814, 0.3594, 0.0288], ["O", 0.258, 0.296, 0.9399], ["O", 0.2498, 0.5712, 0.4882], ["N", 0.8692, 0.7816, 0.6828], ["Y", 0.6555, 0.3455, 0.9946], ["Y", 0.259, 0.9912, 0.3543], ["B", 0.9774, 0.4781, 0.3272], ["Y", 0.8764, 0.9035, 0.1875], ["O", 0.3515, 0.8209, 0.6216], ["Y", 0.5531, 0.018, 0.4644], ["O", 0.1443, 0.9074, 0.4906], ["O", 0.9178, 0.1269, 0.5155], ["O", 0.429, 0.1575, 0.8136], ["O", 0.662, 0.2632, 0.7959], ["B", 0.5766, 0.6476, 0.9603], ["B", 0.8426, 0.7715, 0.4368], ["O", 0.1609, 0.67, 0.8441], ["B", 0.9739, 0.8027, 0.6105], ["O", 0.9007, 0.6279, 0.9101], ["O", 0.8693, 0.9949, 0.6576], ["O", 0.7311, 0.1534, 0.9565], ["O", 0.3723, 0.1165, 0.4527], ["O", 0.4403, 0.6884, 0.1933], ["N", 0.079, 0.8283, 0.6738], ["O", 0.4801, 0.3116, 0.0362], ["Y", 0.6739, 0.9482, 0.9552], ["O", 0.8585, 0.1727, 0.8059], ["B", 0.0521, 0.6433, 0.2032], ["B", 0.0164, 0.4491, 0.691], ["B", 0.588, 0.0115, 0.1762], ["Y", 0.9951, 0.7905, 0.8656], ["O", 0.1758, 0.1788, 0.4346], ["O", 0.2764, 0.3671, 0.3235], ["B", 0.4183, 0.8223, 0.5252], ["Y", 0.3811, 0.1476, 0.9963], ["O", 0.4661, 0.5685, 0.357], ["B", 0.7582, 0.4338, 0.2799], ["O", 0.6242, 0.6731, 0.308], ["B", 0.127, 0.4599, 0.0866], ["O", 0.3296, 0.6594, 0.9685], ["O", 0.5396, 0.0292, 0.2794], ["O", 0.4239, 0.4228, 0.7848], ["B", 0.7132, 0.7411, 0.261], ["Y", 0.6066, 0.5897, 0.496], ["O", 0.6861, 0.6586, 0.6766], ["B", 0.18, 0.9243, 0.9708], ["O", 0.2674, 0.8837, 0.1929], ["N", 0.7006, 0.4036, 0.3841], ["Y", 0.4126, 0.8291, 0.0561], ["O", 0.5945, 0.2363, 0.4881], ["O", 0.2398, 0.4769, 0.1179], ["O", 0.7234, 0.4197, 0.1672], ["O", 0.9285, 0.4618, 0.7691], ["Y", 0.3728, 0.456, 0.9704], ["O", 0.285, 0.1771, 0.1951], ["O", 0.0805, 0.968, 0.9252], ["O", 0.7277, 0.733, 0.1434], ["B", 0.6467, 0.3142, 0.4313], ["B", 0.8349, 0.0477, 0.5506], ["B", 0.7815, 0.7015, 0.6296], ["O", 0.7022, 0.991, 0.152], ["O", 0.71, 0.9088, 0.761], ["O", 0.0576, 0.5673, 0.3126], ["Y", 0.4965, 0.2681, 0.6708], ["O", 0.1587, 0.0347, 0.6616], ["N", 0.7908, 0.8067, 0.3346], ["O", 0.945, 0.1054, 0.1751], ["O", 0.043, 0.335, 0.646], ["Y", 0.2836, 0.5732, 0.3037]]}, "run_times": ["r²SCAN and HSE06 on the channel's crystal in our DFT code (8 atoms): 120 s on 16 vCPUs (Intel Xeon).", "melt, quench and vibrations of the glass with PET-MAD, 6 runs (114 atoms): 2,441 to 2,933 s each on 4 vCPUs (AMD EPYC).", "r²SCAN relaxation of the glass in our DFT code, 6 runs (114 atoms): 241 to 974 s each on 16 vCPUs (AMD EPYC, Intel Xeon).", "levels of the glass in our DFT code, once with HSE06 and twice with dielectric-dependent PBE0, 6 runs (114 atoms): 187 to 387 s each on 16 vCPUs (AMD EPYC, Intel Xeon).", "melt and quench of the insulator on the channel with PET-MAD, 10 runs (237 atoms): 617 to 4,186 s each on 16 vCPUs (AMD EPYC, Intel Xeon).", "r²SCAN relaxation of the stack in our DFT code, 10 runs (237 atoms): 182 to 443 s each on 16 vCPUs (AMD EPYC, Intel Xeon)."]}